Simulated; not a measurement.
{"formula": "K2ZnCl4", "space_group": "Pna2_1", "property": "Bader charges", "method": {"name": "r²SCAN+rVV10, with Bader's analysis of the density", "program": "our DFT code", "known_error": "In our tests on over 100 crystals, our DFT code's and VASP's mean charges of an element differed by 0.01 e in the median, and by about 0.3 e at most, in perchlorates, where our DFT code's match a calculation with all the electrons."}, "notes": ["A Bader charge is not an oxidation state: in a salt it's usually smaller, and in an alloy it also counts how the atoms share the space.", "Our own script averages the atoms' charges, and gives any maximum of the density on a bond between two like atoms of a non-metal or metalloid to those atoms.", "The remaining notes are on the crystal's structure and ground state.", "The gap of a halide in r²SCAN+rVV10 is typically 25 to 35% too narrow, by our tests."], "values": {"mean_charges_e": {"K": 0.88, "Zn": 1.15, "Cl": -0.73}, "mean_basin_volumes_Å3": {"K": 21.7, "Zn": 12.2, "Cl": 33.8}}, "structure": {"cell": {"a": 8.83, "b": 12.405, "c": 7.012}, "sites": [["K", "4a", 0.0192, 0.1787, 0], ["K", "4a", 0.1156, 0.4304, 0.4989], ["Zn", "4a", 0.2162, 0.0746, 0.4978], ["Cl", "4a", 0.0362, 0.9205, 0.9932], ["Cl", "4a", 0.1766, 0.6534, 0.7417], ["Cl", "4a", 0.1861, 0.4051, 0.9982], ["Cl", "4a", 0.1785, 0.6542, 0.2541]], "relaxed_in": "r²SCAN+rVV10", "starting_structure": "a calculated one from the Materials Project"}, "ground_state": {"method": "r²SCAN+rVV10", "program": "our DFT code", "energy_above_hull_meV_per_atom": 8, "magnetic_order": "none"}, "notes_on_the_results": {"notes": ["The remaining notes are on the crystal's structure and ground state.", "The crystal's structure is within 0.1 Å of space group Pnma.", "The crystal lies 8 meV per atom above another structure of this formula, in space group Pna2_1."]}, "run_times": {"this_property": ["Our DFT code, r²SCAN+rVV10 single point with Bader charges (28 atoms, 48 k-points): 36 s on 16 vCPUs (AMD EPYC)."]}}